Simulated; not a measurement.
{"formula": "DyAu3Al7", "space_group": "R-3c", "property": "surface energy and work function", "of": {"face": "(0 0 0 1)", "terminations": ["Dy, with 3 Al at 0.62 Å beneath it as cut", "3 Al, with Au3Al at 1.13 Å beneath it as cut"]}, "method": {"name": "r²SCAN on a slab", "program": "our DFT code", "known_error": "In our r²SCAN tests, work functions were 0.2 eV too low on average and up to 0.7 (37 faces of 16 crystals), and five elements' mean surface energies within 21% of measurement; compounds' are untested."}, "notes": ["The surface stress is rough: in our test on one face of a metal, it went from 0.8 to 1.9 N/m with the mesh and the thickness.", "The cut breaks 16.0 Al–Al (2.86 to 2.87 Å), 10.7 Au–Al (2.57 Å), 10.7 Dy–Al (3.29 to 3.36 Å) and 5.3 Dy–Au (3.23 Å) bonds per nm², for the two new faces together.", "The slab's two sides differ, so its energy and stress are their means, and any pair of numbers is in the order of the terminations.", "The slab is bare and stoichiometric. A learned potential (PET-OMat) chose its cut and starting positions, from which r²SCAN relaxed it, with its middle held. A reconstruction may have been missed, and no other thickness was tried.", "The values leave out spin–orbit coupling.", "The remaining notes are on the crystal's structure and ground state.", "Dy is calculated as trivalent, with its 4f electrons held in the core, so their moment and levels are left out. Its PAW file is pslibrary's, regenerated with an added f projector that was set by agreement with VASP.", "The ground state's values with spin–orbit coupling are our DFT code's without it, plus the changes that VASP finds in r²SCAN, since our DFT code can't add it with our PAW files that hold 4f electrons in the core."], "values": {"mean_surface_energy_J_per_m2": 1.64, "work_function_eV": [3.63, 4.35], "mean_tensile_surface_stress_averaged_over_directions_N_per_m": 1.3, "outer_atoms_move_out_from_slab_middle_A": [{"Dy": -0.22}, {"Al": -0.18}]}, "structure": {"cell": {"a": 8.048, "c": 20.946}, "sites": [["Dy", "6b", 0, 0, 0], ["Au", "18e", 0.3251, 0, 0.25], ["Al", "6a", 0, 0, 0.25], ["Al", "36f", 0.01, 0.205, 0.1371]], "relaxed_in": "r²SCAN", "starting_structure": "a measured one from the Crystallography Open Database", "slab": {"atoms": 44, "thickness_A": 14.0, "surface_cell": {"a": 8.05, "b": 8.05, "gamma": 120.0}}}, "ground_state": {"method": "r²SCAN", "program": "our DFT code", "energy_above_hull_meV_per_atom": 0, "magnetic_order_without_4f_moments": "none"}, "notes_on_the_results": {"notes": ["Another cut of this face gives 1.64 J/m²."]}, "run_times": {"this_property": ["The learned potential PET-OMat, first guess at the structure, which DFT may not use (22 atoms): 11 s on 4 vCPUs (AMD EPYC).", "The learned potential PET-OMat, screening and relaxations of candidate slabs, 4 runs (at most 112 atoms): from 1.7 min (1 face) to 4.5 min (14 faces) on 16 vCPUs, summing to 10 min.", "Our DFT code, r²SCAN relaxation in a fixed cell, 6 runs (cell with vacuum): from 64 s (44 atoms, 25 k-points, 9 steps) to 8.2 min (88 atoms, 15 k-points, 8 steps) on 16 vCPUs, summing to 17 min.", "Our DFT code, r²SCAN single point, 11 runs: from 30 s (44 atoms, 49 k-points, cell with vacuum) to 4.9 min (88 atoms, 28 k-points, cell with vacuum) on 16 vCPUs, summing to 23 min.", "Together these used 13 vCPU-hours.", "These runs were for 6 cuts of its faces together."]}}